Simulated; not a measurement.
{"formula": "CsNaThI6", "space_group": "P-31c", "property": "Bader charges", "method": {"name": "r²SCAN+rVV10, with Bader's analysis of the density", "program": "our DFT code", "known_error": "In our tests on over 100 crystals, our DFT code's and VASP's mean charges of an element differed by 0.01 e in the median, and by about 0.3 e at most, in perchlorates, where our DFT code's match a calculation with all the electrons."}, "notes": ["A Bader charge is not an oxidation state: in a salt it's usually smaller, and in an alloy it also counts how the atoms share the space.", "Our own script averages the atoms' charges, and gives any maximum of the density on a bond between two like atoms of a non-metal or metalloid to those atoms.", "The values leave out spin–orbit coupling.", "The remaining notes are on the crystal's structure and ground state.", "The gap of a halide in r²SCAN+rVV10 is typically 25 to 35% too narrow, by our tests.", "With spin–orbit coupling a gap in r²SCAN+rVV10 is usually too narrow, so it needn't be nearer the real one than the gap without."], "caution": "The crystal's structure or ground state is in some doubt; see the notes after the results.", "structure": {"cell": {"a": 8.153, "c": 15.645}, "sites": [["Cs", "2b", 0, 0, 0], ["Na", "2c", "1/3", "2/3", 0.25], ["Th", "2d", "2/3", "1/3", 0.25], ["I", "12i", 0.0095, 0.3871, 0.6333]], "relaxed_in": "r²SCAN+rVV10", "starting_structure": "a calculated one from the Alexandria database"}, "values": {"mean_charges_e": {"Cs": 0.84, "Na": 0.87, "Th": 2.27, "I": -0.66}, "mean_basin_volumes_Å3": {"Cs": 41.5, "Na": 10.2, "Th": 23.2, "I": 58.1}}, "ground_state": {"method": "r²SCAN+rVV10", "program": "our DFT code", "energy_above_hull_meV_per_atom": 52, "magnetic_order": "none"}, "notes_on_the_results": {"notes": ["The basins leave out 6% of the cell, where the density is under 0.001 electrons per bohr³.", "The remaining notes are on the crystal's structure and ground state.", "The ground state's band edges weren't searched for again with spin–orbit coupling, so its gap with that may be too wide."]}, "run_times": {"this_property": ["Our DFT code, r²SCAN+rVV10 single point with Bader charges (18 atoms, 48 k-points): 33 s on 16 vCPUs (Intel Xeon)."]}}